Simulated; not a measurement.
{"formula": "Na2LiNpBr6", "space_group": "R3", "property": "effective masses", "method": {"name": "r²SCAN+rVV10 without spin–orbit coupling or phonons, as the bare bands' conductivity masses, averaged over each edge's carriers at 300 K", "program": "The DFT code and BoltzTraP2 26.3.1"}, "notes": ["A carrier's mass is the harmonic mean over directions.", "The distance to the next band is the least at one k-point, among the states within 0.1 eV of the edge.", "A density-of-states mass is that of one band with both spins which would hold as many carriers.", "The moments are held in their order, which a real crystal may have lost at 300 K. Another order, even of nearly the same energy, can halve or double a heavy mass.", "Values are capped at 50 mₑ. A heavier mass is only rough, and the interpolation's noise can make it far too light.", "In reality an actinide's 5f bands are much changed by spin–orbit coupling and by correlation, which are left out, so the figures for any edge that is made of them are only a rough guide.", "Coordinates of k are in the reciprocal axes of the conventional cell.", "The remaining notes are on the crystal's structure and ground state.", "A partly filled 5f shell has several states in r²SCAN, and a calculation can end in one that is up to 0.1 eV per atom above the lowest, with another gap and another ranking of the magnetic orders.", "The ground state's moments on neptunium are the spins alone, without the orbital moments that spin–orbit coupling brings. The real moments on neptunium, and their order, may be quite different, or they may vanish.", "r²SCAN puts the filled 5f levels of neptunium too high and the empty ones too low, so the real gap may be much wider than r²SCAN's, as it was by 1.5 to 2 eV in our tests of three dioxides.", "r²SCAN+rVV10 can choose the wrong magnetic order, or give one to a crystal that really has none."], "caution": "Some of these results are doubtful; see the notes after them.", "structure": {"cell": {"a": 7.196, "c": 19.681}, "sites": [["Na", "3a", 0, 0, 0], ["Na", "3a", 0, 0, 0.4978], ["Li", "3a", 0, 0, 0.1986], ["Np", "3a", 0, 0, 0.692], ["Br", "9b", 0.0287, 0.6877, 0.2654], ["Br", "9b", 0.0391, 0.3536, 0.7707]], "relaxed_in": "r²SCAN+rVV10", "starting_structure": "a calculated one from the Alexandria database"}, "values": {"electron_mass_mₑ": "over 50", "electron_masses_by_direction_mₑ": {"in the ab plane": "over 50", "along c": "over 50"}, "electron_density_of_states_mass_mₑ": 23, "effective_density_of_conduction_states_at_300_K_per_cm3": 2.8e+21, "conduction_bottom_at": "zone-boundary point k = (0, 0, 1.5)", "distance_to_the_next_conduction_band_of_its_spin_eV": 0.1, "distance_to_the_conduction_bottom_of_the_other_spin_eV": 0.79, "hole_mass_mₑ": 21, "hole_masses_by_direction_mₑ": {"in the ab plane": 50, "along c": 9.7}, "hole_density_of_states_mass_mₑ": 7.8, "effective_density_of_valence_states_at_300_K_per_cm3": 5.4e+20, "valence_top_at": "Γ", "distance_to_the_next_valence_band_of_its_spin_eV": 0.06, "distance_to_the_valence_top_of_the_other_spin_eV": 2.13}, "ground_state": {"method": "r²SCAN+rVV10", "program": "dft", "energy_above_hull_meV_per_atom": 49, "magnetic_order": "ferromagnetic", "kind_of_order_is_decided_in_this_method": false}, "notes_on_the_results": {"notes": ["Electrons, whose edge lies at the zone-boundary point k = (0, 0, 1.5): 650 mₑ in the ab plane and 420 along c, with a harmonic mean of 550. Their density-of-states mass, that of one band with both spins which would hold as many carriers as all their valleys do, is 23.4 mₑ. At the edge's own wavevector, the next band of its spin lies 0.11 eV higher. Among the states within 0.1 eV of the edge, that vertical distance falls to about 0.10 eV. The other spin's edge lies about 0.79 eV higher.", "HSE06 puts the conduction bottom at zone-boundary point k = (0.5, 0, 0.5), so the electrons' masses may differ from these.", "The gap of these bands, 1.89 eV, is well under HSE06's, 3.74, so their edges may be other states than the real ones, or have other shapes.", "The remaining notes are on the crystal's structure and ground state.", "The magnetic order is undecided, since the lowest states are too close to rank with confidence. The spins lie 7.2 Å or more apart and hardly couple, so they would be paramagnetic at all but the lowest temperatures."], "on_the_method": {"known_error": "We have no test on magnets or on bands as narrow as its electrons' and holes', whose masses depend strongly on the functional, and whose real carriers often hop as small polarons."}}, "run_times": {"this_property": ["r²SCAN+rVV10 single point with band energies, 5 runs (10 atoms, 200 k-points, spin-polarised): from 3.0 min (bands at 1 k-point) to 7.1 min (bands at 320 k-points) on 16 vCPUs, summing to 23 min.", "BoltzTraP2, band interpolation and Boltzmann transport (10 atoms, 7 bands, 65 irreducible k-points): 4 s on 4 vCPUs (AMD EPYC).", "Together these used 6.2 vCPU-hours."]}}